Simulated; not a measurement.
{"material": "monolayer α-In₂Se₃ (octahedral In down) on Cu(100)", "family": "contacts to monolayer semiconductors", "design": {"channel": "octa-down-In2Se3", "contact": "Cu", "face": "(100)"}, "system": "monolayer α-In₂Se₃ (octahedral In down) on Cu(100)", "channel": "α-In₂Se₃ (octahedral In down)", "contact": "Cu", "contact_structure": "fcc", "contact_face": "(100)", "method": "One unstrained sheet on a slab of the contact, relaxed in r²SCAN+rVV10 by our DFT code, with 0.1 eV of Gaussian smearing, from a structure that the learned potential PET-MAD had chosen and relaxed. The free sheet's HSE06 band edges, with spin–orbit shifts from r²SCAN in VASP, are placed by the electrostatic potential at the sheet's innermost atoms. The values are the cells' weighted mean.", "check_against_measurements": {"summary": "Against published spectra of 18 monolayers on clean conductors (such as those of Bruix et al.), hole barriers were 0.20 eV off (root mean square, and 0.64 at worst), and the change from one channel to another 0.13 eV off, while three monolayer transistors' electron barriers (Xing et al. and Liu et al.) were 0.16 to 0.63 eV under the calculated ones. The change from one contact to another is much less sure: in those spectra it was 0.23 eV off, no better than predicting no change (0.20), and in devices, mostly of thicker flakes that were calculated as one sheet, it was 0.34 eV off against 0.42, a gain that rests on one laboratory's series, with only 5 of 14 large calculated changes measured at half their size or more. One more measured contact gave no result, as its relaxation didn't settle. A later comparison, with one spectrum each of MoSSe, WSSe, PtTe₂, phosphorene, arsenene and PbI₂ (such as that of Sakano et al.), was worse: their hole barriers were 0.38 eV off (0.73 for phosphorene), and a change of channel 0.41 eV, against 0.73 for predicting none. Beyond those, only the dichalcogenides of Mo and W, PtSe₂, InSe and GaSe were compared. The other properties, the metallic compounds and most of the other contacts weren't.", "properties": {"electron barrier": {"bar": "missed, with an error of 0.23 eV in a change of contact in spectra, against 0.20 for predicting no change, though it met the bar in devices and, over all the spectra, for a change of channel", "least_change_taken_as_resolved": "0.45 eV"}, "hole barrier": {"bar": "missed, with an error of 0.23 eV in a change of contact in spectra, against 0.20 for predicting no change, though it met the bar in devices and, over all the spectra, for a change of channel", "least_change_taken_as_resolved": "0.45 eV"}}, "failed": {"a barrier's change between two contacts, against spectra": "an error in a change of 0.23 eV, against a bar of 0.40 and 0.20 for predicting no change, though it beat that against devices"}}, "limits": "This is an ideal, clean and static contact to an undoped sheet, unlike a metal that is evaporated straight onto one. The free sheet's edges are moved rigidly, which leaves out the contact's screening of the gap and the mixing of their states. Barriers read from transistors can be far lower. Only pure Fe, Co and Ni have spin, and no charge density wave is looked for, though a contact's free top layer can relax into one. The sheet can shift one thin slab's work function by up to about 0.3 eV.", "notes": ["its edges are moved with the potential at its middle, so once carriers enter a band that lies on one side, the barriers can be off by about 0.3 eV"], "caution": "Some of these results are doubtful; see the notes after them.", "definitions": "The electron barrier is the sheet's conduction edge less the Fermi level, and the hole barrier the Fermi level less its valence edge. The spacing is between the two facing planes of atoms. The work of separation parts the two without letting either relax.", "free_sheet": {"structure": "α", "lattice_A": [4.028, 4.028], "ionisation_energy_eV": 6.893, "electron_affinity_eV": 5.355}, "values": {"electron_barrier_eV": -0.456, "hole_barrier_eV": 1.994, "work_function_of_slab_underside_eV": 4.658, "vacuum_level_change_on_adding_sheet_eV": -0.719, "rigid_work_of_separation_J_per_m2": 1.623, "spacing_between_outer_planes_A": 2.071}, "cells": [{"contact_thickness": "5 planes", "contact_strains": [-0.0103, -0.0204], "area_A2": 98.35, "weight": 0.5, "values": {"electron_barrier_eV": -0.467, "hole_barrier_eV": 2.005, "work_function_of_slab_underside_eV": 4.646, "vacuum_level_change_on_adding_sheet_eV": -0.717, "rigid_work_of_separation_J_per_m2": 1.601, "spacing_between_outer_planes_A": 2.081}, "largest_force_eV_per_A": 0.025, "structure_from_learned_potential": {"cell_A": [[0.0, 6.976, 0.0], [-14.097, -3.488, 0.0], [0.0, 0.0, 30.339]], "symbols": ["Se", "In", "Se", "In", "Se", "Se", "In", "Se", "In", "Se", "Se", "In", "Se", "In", "Se", "Se", "In", "Se", "In", "Se", "Se", "In", "Se", "In", "Se", "Se", "In", "Se", "In", "Se", "Se", "In", "Se", "In", "Se", "Cu", "Cu", "Cu", "Cu", "Cu", "Cu", "Cu", "Cu", "Cu", "Cu", "Cu", "Cu", "Cu", "Cu", "Cu", "Cu", "Cu", "Cu", "Cu", "Cu", "Cu", "Cu", "Cu", "Cu", "Cu", "Cu", "Cu", "Cu", "Cu", "Cu", "Cu", "Cu", "Cu", "Cu", "Cu", "Cu", "Cu", "Cu", "Cu", "Cu", "Cu", "Cu", "Cu", "Cu", "Cu", "Cu", "Cu", "Cu", "Cu", "Cu", "Cu", "Cu", "Cu", "Cu", "Cu", "Cu", "Cu", "Cu", "Cu", "Cu", "Cu", "Cu", "Cu", "Cu", "Cu", "Cu", "Cu", "Cu", "Cu", "Cu", "Cu", "Cu", "Cu", "Cu", "Cu", "Cu", "Cu", "Cu", "Cu", "Cu"], "positions_A": [[-24.867, 2.821, 23.122], [-24.944, 5.137, 21.842], [-24.776, 5.049, 19.304], [-22.915, 3.94, 16.745], [-25.528, 2.552, 16.347], [-20.938, 2.821, 23.123], [-20.866, 5.137, 21.842], [-21.023, 5.049, 19.304], [-18.806, 4.008, 18.017], [-20.295, 2.56, 16.348], [-22.903, 6.27, 23.075], [-22.904, 8.576, 21.84], [-22.902, 8.786, 19.306], [-20.906, 7.438, 18.0], [-22.906, 7.022, 16.017], [-16.852, 2.776, 23.339], [-16.874, 5.102, 22.112], [-16.811, 5.13, 19.552], [-14.776, 3.968, 17.895], [-16.702, 2.768, 16.441], [-18.929, 6.241, 23.262], [-18.86, 8.59, 22.114], [-18.857, 8.609, 19.556], [-16.935, 7.456, 17.907], [-18.903, 6.208, 16.424], [-12.78, 2.755, 23.262], [-12.852, 5.103, 22.114], [-12.853, 5.118, 19.555], [-10.804, 3.948, 18.001], [-12.808, 2.712, 16.426], [-14.857, 6.264, 23.338], [-14.838, 8.591, 22.114], [-14.896, 8.621, 19.554], [-12.902, 7.496, 18.027], [-15.013, 6.26, 16.444], [0.031, -0.027, 14.268], [-0.024, 3.513, 14.251], [-1.731, 1.753, 14.272], [-3.496, 0.024, 14.25], [-1.79, 5.24, 14.271], [-3.553, 3.462, 14.268], [-5.294, 1.723, 14.241], [-7.073, 0.014, 14.26], [-8.809, -1.733, 14.249], [-5.271, 5.257, 14.251], [-7.023, 3.472, 14.228], [-8.81, 1.722, 14.289], [-10.547, 0.012, 14.261], [-12.35, -1.722, 14.248], [-10.595, 3.472, 14.228], [-12.324, 1.724, 14.24], [-12.335, 3.488, 12.444], [-12.335, 0.0, 12.444], [0.0, 1.744, 12.444], [-1.762, 0.0, 12.444], [0.0, 5.232, 12.444], [-1.762, 3.488, 12.444], [-3.524, 1.744, 12.444], [-5.286, 0.0, 12.444], [-7.049, -1.744, 12.444], [-3.524, 5.232, 12.444], [-5.286, 3.488, 12.444], [-7.049, 1.744, 12.444], [-8.811, 0.0, 12.444], [-10.573, -1.744, 12.444], [-8.811, 3.488, 12.444], [-10.573, 1.744, 12.444], [-10.573, 3.488, 10.613], [-10.573, 0.0, 10.613], [-12.335, -1.744, 10.613], [-14.097, 3.488, 10.613], [-12.335, 1.744, 10.613], [-14.097, 0.0, 10.613], [-1.762, 1.744, 10.613], [-3.524, 0.0, 10.613], [-5.286, 5.232, 10.613], [-1.762, 5.232, 10.613], [-3.524, 3.488, 10.613], [-5.286, 1.744, 10.613], [-7.049, 0.0, 10.613], [-8.811, -1.744, 10.613], [-7.049, 3.488, 10.613], [-8.811, 1.744, 10.613], [-8.811, 3.488, 8.774], [-8.811, 0.0, 8.774], [-10.573, -1.744, 8.774], [-12.335, 3.488, 8.774], [-10.573, 1.744, 8.774], [-12.335, 0.0, 8.774], [-14.097, -1.744, 8.774], [-1.762, 0.0, 8.774], [-3.524, 5.232, 8.774], [-14.097, 1.744, 8.774], [-1.762, 3.488, 8.774], [-3.524, 1.744, 8.774], [-5.286, 0.0, 8.774], [-7.049, 5.232, 8.774], [-5.286, 3.488, 8.774], [-7.049, 1.744, 8.774], [-7.049, 3.488, 7.0], [-7.049, 0.0, 7.0], [-8.811, -1.744, 7.0], [-10.573, 3.488, 7.0], [-8.811, 1.744, 7.0], [-10.573, 0.0, 7.0], [-12.335, -1.744, 7.0], [0.0, 0.0, 7.0], [-1.762, 5.232, 7.0], [-12.335, 1.744, 7.0], [0.0, 3.488, 7.0], [-1.762, 1.744, 7.0], [-3.524, 0.0, 7.0], [-5.286, 5.232, 7.0], [-3.524, 3.488, 7.0], [-5.286, 1.744, 7.0]]}, "structure_after_dft": {"cell_A": [[0.0, 6.976, 0.0], [-14.097, -3.488, 0.0], [0.0, 0.0, 30.339]], "symbols": ["Se", "In", "Se", "In", "Se", "Se", "In", "Se", "In", "Se", "Se", "In", "Se", "In", "Se", "Se", "In", "Se", "In", "Se", "Se", "In", "Se", "In", "Se", "Se", "In", "Se", "In", "Se", "Se", "In", "Se", "In", "Se", "Cu", "Cu", "Cu", "Cu", "Cu", "Cu", "Cu", "Cu", "Cu", "Cu", "Cu", "Cu", "Cu", "Cu", "Cu", "Cu", "Cu", "Cu", "Cu", "Cu", "Cu", "Cu", "Cu", "Cu", "Cu", "Cu", "Cu", "Cu", "Cu", "Cu", "Cu", "Cu", "Cu", "Cu", "Cu", "Cu", "Cu", "Cu", "Cu", "Cu", "Cu", "Cu", "Cu", "Cu", "Cu", "Cu", "Cu", "Cu", "Cu", "Cu", "Cu", "Cu", "Cu", "Cu", "Cu", "Cu", "Cu", "Cu", "Cu", "Cu", "Cu", "Cu", "Cu", "Cu", "Cu", "Cu", "Cu", "Cu", "Cu", "Cu", "Cu", "Cu", "Cu", "Cu", "Cu", "Cu", "Cu", "Cu", "Cu", "Cu"], "positions_A": [[-24.862, 2.8, 23.109], [-24.947, 5.099, 21.804], [-24.776, 5.026, 19.273], [-22.91, 3.93, 16.715], [-25.515, 2.561, 16.319], [-20.942, 2.8, 23.107], [-20.859, 5.101, 21.803], [-21.031, 5.028, 19.273], [-18.799, 4.027, 17.966], [-20.301, 2.566, 16.317], [-22.903, 6.24, 23.026], [-22.903, 8.56, 21.814], [-22.904, 8.795, 19.292], [-20.913, 7.434, 17.984], [-22.905, 6.979, 16.033], [-16.859, 2.736, 23.316], [-16.864, 5.061, 22.091], [-16.822, 5.152, 19.537], [-14.786, 3.99, 17.896], [-16.708, 2.794, 16.43], [-18.928, 6.215, 23.232], [-18.87, 8.562, 22.075], [-18.872, 8.63, 19.524], [-16.926, 7.478, 17.9], [-18.897, 6.242, 16.401], [-12.78, 2.726, 23.233], [-12.837, 5.073, 22.077], [-12.84, 5.142, 19.527], [-10.8, 3.946, 17.986], [-12.814, 2.75, 16.401], [-14.848, 6.225, 23.318], [-14.843, 8.549, 22.092], [-14.889, 8.641, 19.538], [-12.914, 7.514, 17.969], [-15.007, 6.283, 16.43], [0.008, -0.032, 14.253], [-0.018, 3.512, 14.244], [-1.734, 1.748, 14.275], [-3.506, 0.024, 14.244], [-1.79, 5.236, 14.275], [-3.532, 3.456, 14.252], [-5.296, 1.723, 14.243], [-7.083, 0.02, 14.248], [-8.81, -1.742, 14.27], [-5.261, 5.25, 14.257], [-7.012, 3.478, 14.231], [-8.811, 1.746, 14.259], [-10.539, 0.019, 14.248], [-12.36, -1.726, 14.256], [-10.61, 3.479, 14.232], [-12.325, 1.723, 14.243], [-12.335, 3.488, 12.448], [-12.335, 0.0, 12.448], [0.0, 1.744, 12.448], [-1.762, 0.0, 12.448], [0.0, 5.232, 12.448], [-1.762, 3.488, 12.448], [-3.524, 1.744, 12.448], [-5.286, 0.0, 12.448], [-7.049, -1.744, 12.448], [-3.524, 5.232, 12.448], [-5.286, 3.488, 12.448], [-7.049, 1.744, 12.448], [-8.811, 0.0, 12.448], [-10.573, -1.744, 12.448], [-8.811, 3.488, 12.448], [-10.573, 1.744, 12.448], [-10.573, 3.488, 10.617], [-10.573, 0.0, 10.617], [-12.335, -1.744, 10.617], [-14.097, 3.488, 10.617], [-12.335, 1.744, 10.617], [-14.097, 0.0, 10.617], [-1.762, 1.744, 10.617], [-3.524, 0.0, 10.617], [-5.286, 5.232, 10.617], [-1.762, 5.232, 10.617], [-3.524, 3.488, 10.617], [-5.286, 1.744, 10.617], [-7.049, 0.0, 10.617], [-8.811, -1.744, 10.617], [-7.049, 3.488, 10.617], [-8.811, 1.744, 10.617], [-8.811, 3.488, 8.794], [-8.811, 0.0, 8.794], [-10.573, -1.744, 8.794], [-12.335, 3.488, 8.794], [-10.573, 1.744, 8.794], [-12.335, 0.0, 8.794], [-14.097, -1.744, 8.794], [-1.762, 0.0, 8.794], [-3.524, 5.232, 8.794], [-14.097, 1.744, 8.794], [-1.762, 3.488, 8.794], [-3.524, 1.744, 8.794], [-5.286, 0.0, 8.794], [-7.049, 5.232, 8.794], [-5.286, 3.488, 8.794], [-7.049, 1.744, 8.794], [-7.049, 3.488, 7.022], [-7.049, 0.0, 7.022], [-8.811, -1.744, 7.022], [-10.573, 3.488, 7.022], [-8.811, 1.744, 7.022], [-10.573, 0.0, 7.022], [-12.335, -1.744, 7.022], [0.0, 0.0, 7.022], [-1.762, 5.232, 7.022], [-12.335, 1.744, 7.022], [0.0, 3.488, 7.022], [-1.762, 1.744, 7.022], [-3.524, 0.0, 7.022], [-5.286, 5.232, 7.022], [-3.524, 3.488, 7.022], [-5.286, 1.744, 7.022]]}}, {"contact_thickness": "6 planes", "contact_strains": [-0.0103, -0.0204], "area_A2": 98.35, "weight": 0.5, "values": {"electron_barrier_eV": -0.446, "hole_barrier_eV": 1.984, "work_function_of_slab_underside_eV": 4.669, "vacuum_level_change_on_adding_sheet_eV": -0.722, "rigid_work_of_separation_J_per_m2": 1.645, "spacing_between_outer_planes_A": 2.062}, "largest_force_eV_per_A": 0.02, "structure_from_learned_potential": {"cell_A": [[0.0, 6.976, 0.0], [-14.097, -3.488, 0.0], [0.0, 0.0, 32.166]], "symbols": ["Se", "In", "Se", "In", "Se", "Se", "In", "Se", "In", "Se", "Se", "In", "Se", "In", "Se", "Se", "In", "Se", "In", "Se", "Se", "In", "Se", "In", "Se", "Se", "In", "Se", "In", "Se", "Se", "In", "Se", "In", "Se", "Cu", "Cu", "Cu", "Cu", "Cu", "Cu", "Cu", "Cu", "Cu", "Cu", "Cu", "Cu", "Cu", "Cu", "Cu", "Cu", "Cu", "Cu", "Cu", "Cu", "Cu", "Cu", "Cu", "Cu", "Cu", "Cu", "Cu", "Cu", "Cu", "Cu", "Cu", "Cu", "Cu", "Cu", "Cu", "Cu", "Cu", "Cu", "Cu", "Cu", "Cu", "Cu", "Cu", "Cu", "Cu", "Cu", "Cu", "Cu", "Cu", "Cu", "Cu", "Cu", "Cu", "Cu", "Cu", "Cu", "Cu", "Cu", "Cu", "Cu", "Cu", "Cu", "Cu", "Cu", "Cu", "Cu", "Cu", "Cu", "Cu", "Cu", "Cu", "Cu", "Cu", "Cu", "Cu", "Cu", "Cu", "Cu", "Cu", "Cu", "Cu", "Cu", "Cu", "Cu", "Cu", "Cu", "Cu", "Cu", "Cu", "Cu", "Cu", "Cu", "Cu", "Cu", "Cu", "Cu"], "positions_A": [[-24.864, 2.84, 24.951], [-24.941, 5.157, 23.67], [-24.775, 5.05, 21.134], [-22.915, 3.942, 18.576], [-25.526, 2.551, 18.174], [-20.936, 2.84, 24.952], [-20.862, 5.156, 23.67], [-21.025, 5.049, 21.134], [-18.809, 4.004, 19.847], [-20.297, 2.558, 18.175], [-22.9, 6.292, 24.9], [-22.901, 8.598, 23.666], [-22.902, 8.788, 21.13], [-20.909, 7.434, 19.825], [-22.906, 7.022, 17.845], [-16.849, 2.797, 25.166], [-16.872, 5.124, 23.94], [-16.813, 5.129, 21.38], [-14.777, 3.966, 19.724], [-16.703, 2.767, 18.272], [-18.926, 6.262, 25.091], [-18.856, 8.611, 23.941], [-18.86, 8.606, 21.383], [-16.935, 7.455, 19.736], [-18.902, 6.205, 18.255], [-12.777, 2.775, 25.091], [-12.849, 5.124, 23.942], [-12.851, 5.114, 21.384], [-10.802, 3.946, 19.825], [-12.809, 2.709, 18.256], [-14.854, 6.285, 25.165], [-14.835, 8.612, 23.942], [-14.895, 8.62, 21.383], [-12.9, 7.492, 19.857], [-15.012, 6.259, 18.274], [0.032, -0.026, 16.095], [-0.024, 3.514, 16.082], [-1.73, 1.755, 16.099], [-3.494, 0.026, 16.081], [-1.791, 5.241, 16.098], [-3.555, 3.463, 16.097], [-5.293, 1.722, 16.069], [-7.073, 0.014, 16.087], [-8.809, -1.734, 16.075], [-5.27, 5.258, 16.079], [-7.021, 3.471, 16.054], [-8.81, 1.724, 16.117], [-10.547, 0.012, 16.089], [-12.35, -1.721, 16.075], [-10.596, 3.471, 16.054], [-12.325, 1.723, 16.069], [-12.335, 3.488, 14.271], [-12.335, 0.0, 14.271], [0.0, 1.744, 14.271], [-1.762, 0.0, 14.271], [0.0, 5.232, 14.271], [-1.762, 3.488, 14.271], [-3.524, 1.744, 14.271], [-5.286, 0.0, 14.271], [-7.049, -1.744, 14.271], [-3.524, 5.232, 14.271], [-5.286, 3.488, 14.271], [-7.049, 1.744, 14.271], [-8.811, 0.0, 14.271], [-10.573, -1.744, 14.271], [-8.811, 3.488, 14.271], [-10.573, 1.744, 14.271], [-10.573, 3.488, 12.441], [-10.573, 0.0, 12.441], [-12.335, -1.744, 12.441], [-14.097, 3.488, 12.441], [-12.335, 1.744, 12.441], [-14.097, 0.0, 12.441], [-1.762, 1.744, 12.441], [-3.524, 0.0, 12.441], [-5.286, 5.232, 12.441], [-1.762, 5.232, 12.441], [-3.524, 3.488, 12.441], [-5.286, 1.744, 12.441], [-7.049, 0.0, 12.441], [-8.811, -1.744, 12.441], [-7.049, 3.488, 12.441], [-8.811, 1.744, 12.441], [-8.811, 3.488, 10.611], [-8.811, 0.0, 10.611], [-10.573, -1.744, 10.611], [-12.335, 3.488, 10.611], [-10.573, 1.744, 10.611], [-12.335, 0.0, 10.611], [-14.097, -1.744, 10.611], [-1.762, 0.0, 10.611], [-3.524, 5.232, 10.611], [-14.097, 1.744, 10.611], [-1.762, 3.488, 10.611], [-3.524, 1.744, 10.611], [-5.286, 0.0, 10.611], [-7.049, 5.232, 10.611], [-5.286, 3.488, 10.611], [-7.049, 1.744, 10.611], [-7.049, 3.488, 8.776], [-7.049, 0.0, 8.776], [-8.811, -1.744, 8.776], [-10.573, 3.488, 8.776], [-8.811, 1.744, 8.776], [-10.573, 0.0, 8.776], [-12.335, -1.744, 8.776], [0.0, 0.0, 8.776], [-1.762, 5.232, 8.776], [-12.335, 1.744, 8.776], [0.0, 3.488, 8.776], [-1.762, 1.744, 8.776], [-3.524, 0.0, 8.776], [-5.286, 5.232, 8.776], [-3.524, 3.488, 8.776], [-5.286, 1.744, 8.776], [-5.286, 3.488, 7.0], [-5.286, 0.0, 7.0], [-7.049, 5.232, 7.0], [-8.811, 3.488, 7.0], [-7.049, 1.744, 7.0], [-8.811, 0.0, 7.0], [-10.573, -1.744, 7.0], [-12.335, 3.488, 7.0], [-14.097, 1.744, 7.0], [-10.573, 1.744, 7.0], [-12.335, 0.0, 7.0], [-14.097, -1.744, 7.0], [-1.762, 0.0, 7.0], [-3.524, 5.232, 7.0], [-1.762, 3.488, 7.0], [-3.524, 1.744, 7.0]]}, "structure_after_dft": {"cell_A": [[0.0, 6.976, 0.0], [-14.097, -3.488, 0.0], [0.0, 0.0, 32.166]], "symbols": ["Se", "In", "Se", "In", "Se", "Se", "In", "Se", "In", "Se", "Se", "In", "Se", "In", "Se", "Se", "In", "Se", "In", "Se", "Se", "In", "Se", "In", "Se", "Se", "In", "Se", "In", "Se", "Se", "In", "Se", "In", "Se", "Cu", "Cu", "Cu", "Cu", "Cu", "Cu", "Cu", "Cu", "Cu", "Cu", "Cu", "Cu", "Cu", "Cu", "Cu", "Cu", "Cu", "Cu", "Cu", "Cu", "Cu", "Cu", "Cu", "Cu", "Cu", "Cu", "Cu", "Cu", "Cu", "Cu", "Cu", "Cu", "Cu", "Cu", "Cu", "Cu", "Cu", "Cu", "Cu", "Cu", "Cu", "Cu", "Cu", "Cu", "Cu", "Cu", "Cu", "Cu", "Cu", "Cu", "Cu", "Cu", "Cu", "Cu", "Cu", "Cu", "Cu", "Cu", "Cu", "Cu", "Cu", "Cu", "Cu", "Cu", "Cu", "Cu", "Cu", "Cu", "Cu", "Cu", "Cu", "Cu", "Cu", "Cu", "Cu", "Cu", "Cu", "Cu", "Cu", "Cu", "Cu", "Cu", "Cu", "Cu", "Cu", "Cu", "Cu", "Cu", "Cu", "Cu", "Cu", "Cu", "Cu", "Cu", "Cu", "Cu"], "positions_A": [[-24.861, 2.827, 24.935], [-24.944, 5.126, 23.63], [-24.775, 5.022, 21.101], [-22.907, 3.941, 18.563], [-25.495, 2.569, 18.135], [-20.94, 2.827, 24.936], [-20.858, 5.126, 23.631], [-21.028, 5.028, 21.103], [-18.797, 4.024, 19.791], [-20.316, 2.577, 18.138], [-22.901, 6.266, 24.85], [-22.9, 8.59, 23.641], [-22.903, 8.795, 21.114], [-20.906, 7.435, 19.814], [-22.905, 6.98, 17.841], [-16.853, 2.771, 25.136], [-16.869, 5.099, 23.912], [-16.814, 5.146, 21.357], [-14.786, 3.983, 19.716], [-16.701, 2.789, 18.229], [-18.933, 6.247, 25.059], [-18.866, 8.596, 23.899], [-18.868, 8.629, 21.347], [-16.924, 7.472, 19.716], [-18.905, 6.238, 18.206], [-12.772, 2.759, 25.058], [-12.838, 5.108, 23.899], [-12.839, 5.136, 21.347], [-10.802, 3.943, 19.816], [-12.805, 2.749, 18.208], [-14.85, 6.261, 25.136], [-14.835, 8.588, 23.91], [-14.89, 8.633, 21.355], [-12.911, 7.509, 19.789], [-15.009, 6.275, 18.229], [0.011, -0.033, 16.084], [-0.018, 3.516, 16.07], [-1.732, 1.744, 16.103], [-3.507, 0.027, 16.07], [-1.792, 5.233, 16.103], [-3.536, 3.457, 16.085], [-5.296, 1.718, 16.068], [-7.079, 0.023, 16.068], [-8.809, -1.733, 16.096], [-5.264, 5.247, 16.087], [-7.014, 3.476, 16.058], [-8.812, 1.736, 16.09], [-10.543, 0.022, 16.068], [-12.359, -1.731, 16.086], [-10.606, 3.477, 16.059], [-12.325, 1.719, 16.069], [-12.335, 3.488, 14.27], [-12.335, 0.0, 14.27], [0.0, 1.744, 14.27], [-1.762, 0.0, 14.27], [0.0, 5.232, 14.27], [-1.762, 3.488, 14.27], [-3.524, 1.744, 14.27], [-5.286, 0.0, 14.27], [-7.049, -1.744, 14.27], [-3.524, 5.232, 14.27], [-5.286, 3.488, 14.27], [-7.049, 1.744, 14.27], [-8.811, 0.0, 14.27], [-10.573, -1.744, 14.27], [-8.811, 3.488, 14.27], [-10.573, 1.744, 14.27], [-10.573, 3.488, 12.445], [-10.573, 0.0, 12.445], [-12.335, -1.744, 12.445], [-14.097, 3.488, 12.445], [-12.335, 1.744, 12.445], [-14.097, 0.0, 12.445], [-1.762, 1.744, 12.445], [-3.524, 0.0, 12.445], [-5.286, 5.232, 12.445], [-1.762, 5.232, 12.445], [-3.524, 3.488, 12.445], [-5.286, 1.744, 12.445], [-7.049, 0.0, 12.445], [-8.811, -1.744, 12.445], [-7.049, 3.488, 12.445], [-8.811, 1.744, 12.445], [-8.811, 3.488, 10.624], [-8.811, 0.0, 10.624], [-10.573, -1.744, 10.624], [-12.335, 3.488, 10.624], [-10.573, 1.744, 10.624], [-12.335, 0.0, 10.624], [-14.097, -1.744, 10.624], [-1.762, 0.0, 10.624], [-3.524, 5.232, 10.624], [-14.097, 1.744, 10.624], [-1.762, 3.488, 10.624], [-3.524, 1.744, 10.624], [-5.286, 0.0, 10.624], [-7.049, 5.232, 10.624], [-5.286, 3.488, 10.624], [-7.049, 1.744, 10.624], [-7.049, 3.488, 8.801], [-7.049, 0.0, 8.801], [-8.811, -1.744, 8.801], [-10.573, 3.488, 8.801], [-8.811, 1.744, 8.801], [-10.573, 0.0, 8.801], [-12.335, -1.744, 8.801], [0.0, 0.0, 8.801], [-1.762, 5.232, 8.801], [-12.335, 1.744, 8.801], [0.0, 3.488, 8.801], [-1.762, 1.744, 8.801], [-3.524, 0.0, 8.801], [-5.286, 5.232, 8.801], [-3.524, 3.488, 8.801], [-5.286, 1.744, 8.801], [-5.286, 3.488, 7.028], [-5.286, 0.0, 7.028], [-7.049, 5.232, 7.028], [-8.811, 3.488, 7.028], [-7.049, 1.744, 7.028], [-8.811, 0.0, 7.028], [-10.573, -1.744, 7.028], [-12.335, 3.488, 7.028], [-14.097, 1.744, 7.028], [-10.573, 1.744, 7.028], [-12.335, 0.0, 7.028], [-14.097, -1.744, 7.028], [-1.762, 0.0, 7.028], [-3.524, 5.232, 7.028], [-1.762, 3.488, 7.028], [-3.524, 1.744, 7.028]]}}], "notes_on_the_results": {"notes": ["the sheet is polar, so its ionisation energy and affinity are those of the side that faces the contact; on the free sheet's far side the vacuum level differs from that side's by −1.36 eV, in r²SCAN", "in the slab's own method the sheet's conduction edge lies at −0.59 eV from the Fermi level, so with 0.1 eV of smearing electrons enter that band and hold the Fermi level there; the electron barrier uses HSE06's edge with its spin–orbit shift, which lies at +0.13 eV from that one", "a bond in the sheet has changed by over 10%, so the barriers only say where the free sheet's edges would lie"]}, "run_times": ["starting structure from the learned potential PET-MAD, 2 runs (115 to 131 atoms): 135 to 185 s each on 16 vCPUs (AMD EPYC).", "r²SCAN+rVV10 relaxation in our DFT code, 2 runs (115 to 131 atoms): 368 to 865 s each on 60 vCPUs (AMD EPYC, Intel Xeon).", "r²SCAN+rVV10 single point in our DFT code, 2 runs (115 to 131 atoms): 220 to 411 s each on 60 vCPUs (AMD EPYC, Intel Xeon).", "r²SCAN+rVV10 single points on the whole and its two parts in our DFT code, 2 runs (115 to 131 atoms): 289 to 333 s each on 60 vCPUs (AMD EPYC)."]}